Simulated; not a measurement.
{"series": "O K edges: added H atoms in amorphous In–Ga oxide (In:Ga = 3:1)", "what_changes": "the site", "about": "These values are gathered from the members' own records, and the series may have further members that aren't given here. A pair of members is compared in the methods that have both. The methods disagree on it if two put it in opposite orders, each by more than any stated margin, and it's otherwise too close to tell if one is within that margin. Signs are counted likewise. A percentage is null where the mean size is within the margin. Agreement between methods doesn't show that they're right.", "quantities": [{"quantity": "the edge of a hydroxyl's O at charge +1, in eV", "methods_and_checks": ["Plane-wave PAW DFT in VASP 6.6.1, with the potentials In_d, Ga_d_GW, Zn, O and H, at 450 eV, in a periodic amorphous cell of about 72 metal atoms, made self-consistent at the one k-point (¼, ¼, ¼). Each run begins with a rough one in PBEsol, which in a charged cell gives a BRMIX warning, as it starts from neutral atoms. Every run is a single point at a structure that r²SCAN relaxed in our DFT code, in a cell that a learned potential had quenched. A defect's structure is a minimum from a search about one site. It needn't be the lowest there, nor its charge the stable one. The cell has one defect for about 100 O, and a uniform background cancels any charge. Its O are matched to the perfect film's by the least movement, which also names any vacant site, and a distance from the defect is from the nearest of that site and its H. The O K edge is the absorption of X-rays by one O's 1s electron, in the dipole approximation, as the mean of three polarisations. The cell is made self-consistent, without spin, with a whole 1s electron or half of one taken from that O and from the cell, in the meta-GGA r²SCAN or LAK. With that density held, the empty levels are found at four special k-points. A line's energy is its level, plus the cost in total energy of the whole hole in the same functional, plus one constant for each method, which puts crystalline ZnO's highest peak at 537.6 eV, the median of seven published spectra, which span 1.1 eV. Lines are Gaussians, 1 eV wide at half height, and there are no vibrations or excitations of a second electron. Everything is for 528 to 548 eV. The edge is where the cross-section first reaches 0.25 Mb, the mean energy is weighted by it, and a peak is a maximum that stands out by 3% of the highest. An initial-state shift is the depth of r²SCAN's 1s level with no hole, less the mean in the perfect cell. For that, the levels of the half of the atoms that lie furthest from the defect are aligned with the perfect cell's. The O is the hydroxyl's, or at a vacancy the one within 4 Å whose level the vacancy changes most, up or down. It's compared with the O at the same site of the perfect film. A film's spectrum would be the mean over all its O. The initial-state shifts aren't corrected for the charged defect's periodic images or background. In, Ga and Zn count as bonded to O within 2.65, 2.35 and 2.5 Å, and to H within 2.45, 2.2 and 2.25, and H to O within 1.3. At three sites in r²SCAN with a whole hole, a 3×3×3 mesh in place of the four k-points changed the cross-section by 1% on average, and moved the edge and peaks by at most 0.1 eV, though a faint peak can come or go. No larger cell was tried, and no second code has repeated a spectrum. Six measured peaks of crystalline β-Ga₂O₃, In₂O₃ and Mg(OH)₂ were compared with our nearest ones. On the scale that we had fixed beforehand, from the highest peaks of ZnO and MgO, r²SCAN's with a whole hole were 1.0 eV off on average, or 30% of the peaks' spacing, which misses our bar of 15%. That matched different peaks of MgO, so after seeing the spectra we set the scale here on ZnO alone. On it the miss is 0.5 eV (15%) with a whole hole in either functional, which is no fresh test. Half a hole does as well on the oxides, but gives no separate first peak in the hydroxide. The heights weren't checked, and we found no measured spectrum of a film like these or of a defect."], "members": [{"member": "cell 1, site 102, O 178 (In2Ga)", "r²SCAN, whole hole": 533.59, "r²SCAN, half a hole": 533.49, "LAK, whole hole": 533.69}, {"member": "cell 1, site 148, O 142 (Ga2)", "r²SCAN, whole hole": 534.24, "r²SCAN, half a hole": 534.48, "LAK, whole hole": 534.25}, {"member": "cell 1, site 87, O 85 (In3)", "r²SCAN, whole hole": 533.41, "r²SCAN, half a hole": 533.36, "LAK, whole hole": 533.5}, {"member": "cell 1, site 98, O 171 (In3)", "note": "Its form leaves a lasting rearrangement of the film. Its form lies over another that a wider search found at its site.", "r²SCAN, whole hole": 533.53, "r²SCAN, half a hole": 533.56, "LAK, whole hole": 533.55}, {"member": "cell 2, site 136, O 137 (In3)", "note": "Its form leaves a lasting rearrangement of the film.", "r²SCAN, whole hole": 532.73, "r²SCAN, half a hole": 532.54, "LAK, whole hole": 532.85}, {"member": "cell 2, site 144, O 133 (In3)", "note": "Its form leaves a lasting rearrangement of the film.", "r²SCAN, whole hole": 533.05, "r²SCAN, half a hole": 532.94, "LAK, whole hole": 533.16}, {"member": "cell 2, site 74, O 102 (In2Ga)", "note": "Its form leaves a lasting rearrangement of the film.", "r²SCAN, whole hole": 533.77, "r²SCAN, half a hole": 533.8, "LAK, whole hole": 533.82}, {"member": "cell 2, site 76, O 106 (In2Ga)", "note": "Its form relaxes to another structure in HSE06.", "r²SCAN, whole hole": 533.56, "r²SCAN, half a hole": 533.48, "LAK, whole hole": 533.63}, {"member": "cell 3, site 103, O 105 (In2Ga)", "r²SCAN, whole hole": 533.87, "r²SCAN, half a hole": 533.79, "LAK, whole hole": 534.01}, {"member": "cell 3, site 130, O 150 (InGa)", "r²SCAN, whole hole": 533.84, "r²SCAN, half a hole": 533.88, "LAK, whole hole": 533.87}, {"member": "cell 3, site 142, O 110 (In3)", "r²SCAN, whole hole": 533.38, "r²SCAN, half a hole": 533.29, "LAK, whole hole": 533.48}, {"member": "cell 3, site 144, O 163 (In3)", "note": "Its form leaves a lasting rearrangement of the film.", "r²SCAN, whole hole": 533.33, "r²SCAN, half a hole": 533.17, "LAK, whole hole": 533.43}, {"member": "cell 4, site 122, O 169 (In3)", "note": "Its form leaves a lasting rearrangement of the film.", "r²SCAN, whole hole": 533.51, "r²SCAN, half a hole": 533.65, "LAK, whole hole": 533.7}, {"member": "cell 4, site 145, O 101 (In2)", "note": "Its form leaves a lasting rearrangement of the film.", "r²SCAN, whole hole": 533.25, "r²SCAN, half a hole": 533.4, "LAK, whole hole": 533.23}, {"member": "cell 4, site 170, O 170 (In3)", "note": "Its form lies over another that a wider search found at its site.", "r²SCAN, whole hole": 533.51, "r²SCAN, half a hole": 533.46, "LAK, whole hole": 533.61}, {"member": "cell 4, site 170, from a later search, O 128 (In3)", "note": "Its form leaves a lasting rearrangement of the film.", "r²SCAN, whole hole": 533.34, "r²SCAN, half a hole": 533.34, "LAK, whole hole": 533.45}, {"member": "cell 4, site 89, O 125 (In3)", "note": "Its form lies over another that a wider search found at its site.", "r²SCAN, whole hole": 533.51, "r²SCAN, half a hole": 533.5, "LAK, whole hole": 533.54}, {"member": "cell 5, site 174, O 129 (In2Ga)", "r²SCAN, whole hole": 534.31, "r²SCAN, half a hole": 534.58, "LAK, whole hole": 534.2}, {"member": "cell 5, site 76, O 177 (In2Ga)", "r²SCAN, whole hole": 533.37, "r²SCAN, half a hole": 533.42, "LAK, whole hole": 533.42}, {"member": "cell 5, site 78, O 77 (InGa2)", "r²SCAN, whole hole": 533.8, "r²SCAN, half a hole": 533.94, "LAK, whole hole": 533.91}, {"member": "cell 5, site 89, O 154 (In3)", "r²SCAN, whole hole": 532.96, "r²SCAN, half a hole": 532.86, "LAK, whole hole": 533.05}, {"member": "cell 6, site 129, O 112 (In3)", "r²SCAN, whole hole": 532.79, "r²SCAN, half a hole": 532.76, "LAK, whole hole": 532.89}, {"member": "cell 6, site 151, O 84 (InGa)", "r²SCAN, whole hole": 533.07, "r²SCAN, half a hole": 533.2, "LAK, whole hole": 533.05}, {"member": "cell 6, site 169, O 169 (In3)", "r²SCAN, whole hole": 532.91, "r²SCAN, half a hole": 532.81, "LAK, whole hole": 532.99}, {"member": "cell 6, site 172, O 164 (In2Ga)", "r²SCAN, whole hole": 533.49, "r²SCAN, half a hole": 533.45, "LAK, whole hole": 533.57}, {"member": "cell 7, site 149, O 85 (In2Ga)", "r²SCAN, whole hole": 533.43, "r²SCAN, half a hole": 533.35, "LAK, whole hole": 533.5}, {"member": "cell 7, site 156, O 154 (In3)", "note": "Its form leaves a lasting rearrangement of the film.", "r²SCAN, whole hole": 532.89, "r²SCAN, half a hole": 532.78, "LAK, whole hole": 533.01}, {"member": "cell 7, site 162, O 165 (InGa)", "note": "Its form leaves a lasting rearrangement of the film.", "r²SCAN, whole hole": 533.04, "r²SCAN, half a hole": 532.98, "LAK, whole hole": 533.15}, {"member": "cell 7, site 99, O 99 (In3)", "r²SCAN, whole hole": 533.62, "r²SCAN, half a hole": 533.54, "LAK, whole hole": 533.62}, {"member": "cell 8, site 112, O 110 (In3)", "r²SCAN, whole hole": 533.1, "r²SCAN, half a hole": 533.0, "LAK, whole hole": 533.19}, {"member": "cell 8, site 134, O 75 (In2)", "note": "Its form leaves a lasting rearrangement of the film.", "r²SCAN, whole hole": 533.1, "r²SCAN, half a hole": 533.16, "LAK, whole hole": 533.17}, {"member": "cell 8, site 176, O 176 (In3)", "r²SCAN, whole hole": 533.52, "r²SCAN, half a hole": 533.57, "LAK, whole hole": 533.61}, {"member": "cell 8, site 91, O 135 (In2Ga)", "r²SCAN, whole hole": 533.26, "r²SCAN, half a hole": 533.15, "LAK, whole hole": 533.35}], "agreement": {"margin": 0.1, "all methods": {"on_each_member's_sign": {"agree": 33, "disagree": 0}, "on_each_pair's_order": {"agree": 403, "disagree": 6, "too_close_to_tell": 119}}, "r²SCAN, half a hole against r²SCAN, whole hole": {"on_each_member's_sign": {"agree": 33, "disagree": 0}, "on_each_pair's_order": {"agree": 417, "disagree": 2, "too_close_to_tell": 109}, "mean_difference": -0.0121, "mean_absolute_difference_as_percent_of_the_mean_size": 0.0, "mean_absolute_difference_in_changes_between_members_as_percent_of_their_mean_size": 29.0}, "LAK, whole hole against r²SCAN, whole hole": {"on_each_member's_sign": {"agree": 33, "disagree": 0}, "on_each_pair's_order": {"agree": 423, "disagree": 0, "too_close_to_tell": 105}, "mean_difference": 0.0718, "mean_absolute_difference_as_percent_of_the_mean_size": 0.0, "mean_absolute_difference_in_changes_between_members_as_percent_of_their_mean_size": 13.9}}}, {"quantity": "the mean energy of a hydroxyl's O at charge +1, in eV", "methods_and_checks": ["Plane-wave PAW DFT in VASP 6.6.1, with the potentials In_d, Ga_d_GW, Zn, O and H, at 450 eV, in a periodic amorphous cell of about 72 metal atoms, made self-consistent at the one k-point (¼, ¼, ¼). Each run begins with a rough one in PBEsol, which in a charged cell gives a BRMIX warning, as it starts from neutral atoms. Every run is a single point at a structure that r²SCAN relaxed in our DFT code, in a cell that a learned potential had quenched. A defect's structure is a minimum from a search about one site. It needn't be the lowest there, nor its charge the stable one. The cell has one defect for about 100 O, and a uniform background cancels any charge. Its O are matched to the perfect film's by the least movement, which also names any vacant site, and a distance from the defect is from the nearest of that site and its H. The O K edge is the absorption of X-rays by one O's 1s electron, in the dipole approximation, as the mean of three polarisations. The cell is made self-consistent, without spin, with a whole 1s electron or half of one taken from that O and from the cell, in the meta-GGA r²SCAN or LAK. With that density held, the empty levels are found at four special k-points. A line's energy is its level, plus the cost in total energy of the whole hole in the same functional, plus one constant for each method, which puts crystalline ZnO's highest peak at 537.6 eV, the median of seven published spectra, which span 1.1 eV. Lines are Gaussians, 1 eV wide at half height, and there are no vibrations or excitations of a second electron. Everything is for 528 to 548 eV. The edge is where the cross-section first reaches 0.25 Mb, the mean energy is weighted by it, and a peak is a maximum that stands out by 3% of the highest. An initial-state shift is the depth of r²SCAN's 1s level with no hole, less the mean in the perfect cell. For that, the levels of the half of the atoms that lie furthest from the defect are aligned with the perfect cell's. The O is the hydroxyl's, or at a vacancy the one within 4 Å whose level the vacancy changes most, up or down. It's compared with the O at the same site of the perfect film. A film's spectrum would be the mean over all its O. The initial-state shifts aren't corrected for the charged defect's periodic images or background. In, Ga and Zn count as bonded to O within 2.65, 2.35 and 2.5 Å, and to H within 2.45, 2.2 and 2.25, and H to O within 1.3. At three sites in r²SCAN with a whole hole, a 3×3×3 mesh in place of the four k-points changed the cross-section by 1% on average, and moved the edge and peaks by at most 0.1 eV, though a faint peak can come or go. No larger cell was tried, and no second code has repeated a spectrum. Six measured peaks of crystalline β-Ga₂O₃, In₂O₃ and Mg(OH)₂ were compared with our nearest ones. On the scale that we had fixed beforehand, from the highest peaks of ZnO and MgO, r²SCAN's with a whole hole were 1.0 eV off on average, or 30% of the peaks' spacing, which misses our bar of 15%. That matched different peaks of MgO, so after seeing the spectra we set the scale here on ZnO alone. On it the miss is 0.5 eV (15%) with a whole hole in either functional, which is no fresh test. Half a hole does as well on the oxides, but gives no separate first peak in the hydroxide. The heights weren't checked, and we found no measured spectrum of a film like these or of a defect."], "members": [{"member": "cell 1, site 102, O 178 (In2Ga)", "r²SCAN, whole hole": 539.11, "r²SCAN, half a hole": 539.72, "LAK, whole hole": 539.12}, {"member": "cell 1, site 148, O 142 (Ga2)", "r²SCAN, whole hole": 539.98, "r²SCAN, half a hole": 540.79, "LAK, whole hole": 539.99}, {"member": "cell 1, site 87, O 85 (In3)", "r²SCAN, whole hole": 539.18, "r²SCAN, half a hole": 539.78, "LAK, whole hole": 539.15}, {"member": "cell 1, site 98, O 171 (In3)", "note": "Its form leaves a lasting rearrangement of the film. Its form lies over another that a wider search found at its site.", "r²SCAN, whole hole": 539.02, "r²SCAN, half a hole": 539.64, "LAK, whole hole": 538.96}, {"member": "cell 2, site 136, O 137 (In3)", "note": "Its form leaves a lasting rearrangement of the film.", "r²SCAN, whole hole": 539.27, "r²SCAN, half a hole": 539.81, "LAK, whole hole": 539.29}, {"member": "cell 2, site 144, O 133 (In3)", "note": "Its form leaves a lasting rearrangement of the film.", "r²SCAN, whole hole": 539.32, "r²SCAN, half a hole": 539.9, "LAK, whole hole": 539.34}, {"member": "cell 2, site 74, O 102 (In2Ga)", "note": "Its form leaves a lasting rearrangement of the film.", "r²SCAN, whole hole": 539.19, "r²SCAN, half a hole": 539.83, "LAK, whole hole": 539.13}, {"member": "cell 2, site 76, O 106 (In2Ga)", "note": "Its form relaxes to another structure in HSE06.", "r²SCAN, whole hole": 540.26, "r²SCAN, half a hole": 540.87, "LAK, whole hole": 540.31}, {"member": "cell 3, site 103, O 105 (In2Ga)", "r²SCAN, whole hole": 539.77, "r²SCAN, half a hole": 540.51, "LAK, whole hole": 539.81}, {"member": "cell 3, site 130, O 150 (InGa)", "r²SCAN, whole hole": 539.2, "r²SCAN, half a hole": 539.89, "LAK, whole hole": 539.17}, {"member": "cell 3, site 142, O 110 (In3)", "r²SCAN, whole hole": 539.33, "r²SCAN, half a hole": 539.89, "LAK, whole hole": 539.36}, {"member": "cell 3, site 144, O 163 (In3)", "note": "Its form leaves a lasting rearrangement of the film.", "r²SCAN, whole hole": 539.37, "r²SCAN, half a hole": 539.98, "LAK, whole hole": 539.38}, {"member": "cell 4, site 122, O 169 (In3)", "note": "Its form leaves a lasting rearrangement of the film.", "r²SCAN, whole hole": 539.15, "r²SCAN, half a hole": 539.81, "LAK, whole hole": 539.17}, {"member": "cell 4, site 145, O 101 (In2)", "note": "Its form leaves a lasting rearrangement of the film.", "r²SCAN, whole hole": 539.04, "r²SCAN, half a hole": 539.64, "LAK, whole hole": 538.99}, {"member": "cell 4, site 170, O 170 (In3)", "note": "Its form lies over another that a wider search found at its site.", "r²SCAN, whole hole": 539.39, "r²SCAN, half a hole": 540.01, "LAK, whole hole": 539.42}, {"member": "cell 4, site 170, from a later search, O 128 (In3)", "note": "Its form leaves a lasting rearrangement of the film.", "r²SCAN, whole hole": 539.04, "r²SCAN, half a hole": 539.66, "LAK, whole hole": 539.04}, {"member": "cell 4, site 89, O 125 (In3)", "note": "Its form lies over another that a wider search found at its site.", "r²SCAN, whole hole": 538.91, "r²SCAN, half a hole": 539.58, "LAK, whole hole": 538.9}, {"member": "cell 5, site 174, O 129 (In2Ga)", "r²SCAN, whole hole": 539.24, "r²SCAN, half a hole": 540.01, "LAK, whole hole": 539.2}, {"member": "cell 5, site 76, O 177 (In2Ga)", "r²SCAN, whole hole": 539.78, "r²SCAN, half a hole": 540.37, "LAK, whole hole": 539.8}, {"member": "cell 5, site 78, O 77 (InGa2)", "r²SCAN, whole hole": 539.55, "r²SCAN, half a hole": 540.2, "LAK, whole hole": 539.56}, {"member": "cell 5, site 89, O 154 (In3)", "r²SCAN, whole hole": 539.81, "r²SCAN, half a hole": 540.34, "LAK, whole hole": 539.86}, {"member": "cell 6, site 129, O 112 (In3)", "r²SCAN, whole hole": 538.93, "r²SCAN, half a hole": 539.52, "LAK, whole hole": 538.94}, {"member": "cell 6, site 151, O 84 (InGa)", "r²SCAN, whole hole": 539.4, "r²SCAN, half a hole": 540.02, "LAK, whole hole": 539.38}, {"member": "cell 6, site 169, O 169 (In3)", "r²SCAN, whole hole": 538.81, "r²SCAN, half a hole": 539.37, "LAK, whole hole": 538.8}, {"member": "cell 6, site 172, O 164 (In2Ga)", "r²SCAN, whole hole": 539.37, "r²SCAN, half a hole": 540.08, "LAK, whole hole": 539.41}, {"member": "cell 7, site 149, O 85 (In2Ga)", "r²SCAN, whole hole": 539.38, "r²SCAN, half a hole": 540.07, "LAK, whole hole": 539.36}, {"member": "cell 7, site 156, O 154 (In3)", "note": "Its form leaves a lasting rearrangement of the film.", "r²SCAN, whole hole": 539.33, "r²SCAN, half a hole": 539.91, "LAK, whole hole": 539.37}, {"member": "cell 7, site 162, O 165 (InGa)", "note": "Its form leaves a lasting rearrangement of the film.", "r²SCAN, whole hole": 539.21, "r²SCAN, half a hole": 539.94, "LAK, whole hole": 539.23}, {"member": "cell 7, site 99, O 99 (In3)", "r²SCAN, whole hole": 539.3, "r²SCAN, half a hole": 539.97, "LAK, whole hole": 539.21}, {"member": "cell 8, site 112, O 110 (In3)", "r²SCAN, whole hole": 539.15, "r²SCAN, half a hole": 539.72, "LAK, whole hole": 539.12}, {"member": "cell 8, site 134, O 75 (In2)", "note": "Its form leaves a lasting rearrangement of the film.", "r²SCAN, whole hole": 539.07, "r²SCAN, half a hole": 539.67, "LAK, whole hole": 539.06}, {"member": "cell 8, site 176, O 176 (In3)", "r²SCAN, whole hole": 538.85, "r²SCAN, half a hole": 539.48, "LAK, whole hole": 538.85}, {"member": "cell 8, site 91, O 135 (In2Ga)", "r²SCAN, whole hole": 539.32, "r²SCAN, half a hole": 539.98, "LAK, whole hole": 539.34}], "agreement": {"margin": 0.1, "all methods": {"on_each_member's_sign": {"agree": 33, "disagree": 0}, "on_each_pair's_order": {"agree": 369, "disagree": 2, "too_close_to_tell": 157}}, "r²SCAN, half a hole against r²SCAN, whole hole": {"on_each_member's_sign": {"agree": 33, "disagree": 0}, "on_each_pair's_order": {"agree": 382, "disagree": 0, "too_close_to_tell": 146}, "mean_difference": 0.634, "mean_absolute_difference_as_percent_of_the_mean_size": 0.1, "mean_absolute_difference_in_changes_between_members_as_percent_of_their_mean_size": 20.9}, "LAK, whole hole against r²SCAN, whole hole": {"on_each_member's_sign": {"agree": 33, "disagree": 0}, "on_each_pair's_order": {"agree": 400, "disagree": 0, "too_close_to_tell": 128}, "mean_difference": -0.000303, "mean_absolute_difference_as_percent_of_the_mean_size": 0.0, "mean_absolute_difference_in_changes_between_members_as_percent_of_their_mean_size": 11.1}}}, {"quantity": "the change from the perfect film in the edge of a hydroxyl's O at charge +1, in eV", "methods_and_checks": ["Plane-wave PAW DFT in VASP 6.6.1, with the potentials In_d, Ga_d_GW, Zn, O and H, at 450 eV, in a periodic amorphous cell of about 72 metal atoms, made self-consistent at the one k-point (¼, ¼, ¼). Each run begins with a rough one in PBEsol, which in a charged cell gives a BRMIX warning, as it starts from neutral atoms. Every run is a single point at a structure that r²SCAN relaxed in our DFT code, in a cell that a learned potential had quenched. A defect's structure is a minimum from a search about one site. It needn't be the lowest there, nor its charge the stable one. The cell has one defect for about 100 O, and a uniform background cancels any charge. Its O are matched to the perfect film's by the least movement, which also names any vacant site, and a distance from the defect is from the nearest of that site and its H. The O K edge is the absorption of X-rays by one O's 1s electron, in the dipole approximation, as the mean of three polarisations. The cell is made self-consistent, without spin, with a whole 1s electron or half of one taken from that O and from the cell, in the meta-GGA r²SCAN or LAK. With that density held, the empty levels are found at four special k-points. A line's energy is its level, plus the cost in total energy of the whole hole in the same functional, plus one constant for each method, which puts crystalline ZnO's highest peak at 537.6 eV, the median of seven published spectra, which span 1.1 eV. Lines are Gaussians, 1 eV wide at half height, and there are no vibrations or excitations of a second electron. Everything is for 528 to 548 eV. The edge is where the cross-section first reaches 0.25 Mb, the mean energy is weighted by it, and a peak is a maximum that stands out by 3% of the highest. An initial-state shift is the depth of r²SCAN's 1s level with no hole, less the mean in the perfect cell. For that, the levels of the half of the atoms that lie furthest from the defect are aligned with the perfect cell's. The O is the hydroxyl's, or at a vacancy the one within 4 Å whose level the vacancy changes most, up or down. It's compared with the O at the same site of the perfect film. A film's spectrum would be the mean over all its O. The initial-state shifts aren't corrected for the charged defect's periodic images or background. In, Ga and Zn count as bonded to O within 2.65, 2.35 and 2.5 Å, and to H within 2.45, 2.2 and 2.25, and H to O within 1.3. At three sites in r²SCAN with a whole hole, a 3×3×3 mesh in place of the four k-points changed the cross-section by 1% on average, and moved the edge and peaks by at most 0.1 eV, though a faint peak can come or go. No larger cell was tried, and no second code has repeated a spectrum. Six measured peaks of crystalline β-Ga₂O₃, In₂O₃ and Mg(OH)₂ were compared with our nearest ones. On the scale that we had fixed beforehand, from the highest peaks of ZnO and MgO, r²SCAN's with a whole hole were 1.0 eV off on average, or 30% of the peaks' spacing, which misses our bar of 15%. That matched different peaks of MgO, so after seeing the spectra we set the scale here on ZnO alone. On it the miss is 0.5 eV (15%) with a whole hole in either functional, which is no fresh test. Half a hole does as well on the oxides, but gives no separate first peak in the hydroxide. The heights weren't checked, and we found no measured spectrum of a film like these or of a defect."], "members": [{"member": "cell 1, site 102, O 178 (In2Ga)", "r²SCAN, whole hole": 1.99, "r²SCAN, half a hole": 1.99, "LAK, whole hole": 2.12}, {"member": "cell 1, site 148, O 142 (Ga2)", "r²SCAN, whole hole": 2.07, "r²SCAN, half a hole": 2.4, "LAK, whole hole": 2.12}, {"member": "cell 1, site 87, O 85 (In3)", "r²SCAN, whole hole": 2.29, "r²SCAN, half a hole": 2.45, "LAK, whole hole": 2.4}, {"member": "cell 1, site 98, O 171 (In3)", "note": "Its form leaves a lasting rearrangement of the film. Its form lies over another that a wider search found at its site.", "r²SCAN, whole hole": 1.94, "r²SCAN, half a hole": 2.1, "LAK, whole hole": 2.0}, {"member": "cell 2, site 136, O 137 (In3)", "note": "Its form leaves a lasting rearrangement of the film.", "r²SCAN, whole hole": 1.18, "r²SCAN, half a hole": 1.15, "LAK, whole hole": 1.33}, {"member": "cell 2, site 144, O 133 (In3)", "note": "Its form leaves a lasting rearrangement of the film.", "r²SCAN, whole hole": 1.93, "r²SCAN, half a hole": 2.03, "LAK, whole hole": 2.07}, {"member": "cell 2, site 74, O 102 (In2Ga)", "note": "Its form leaves a lasting rearrangement of the film.", "r²SCAN, whole hole": 2.13, "r²SCAN, half a hole": 2.34, "LAK, whole hole": 2.19}, {"member": "cell 2, site 76, O 106 (In2Ga)", "note": "Its form relaxes to another structure in HSE06.", "r²SCAN, whole hole": 1.98, "r²SCAN, half a hole": 2.05, "LAK, whole hole": 2.08}, {"member": "cell 3, site 103, O 105 (In2Ga)", "r²SCAN, whole hole": 1.76, "r²SCAN, half a hole": 1.79, "LAK, whole hole": 1.87}, {"member": "cell 3, site 130, O 150 (InGa)", "r²SCAN, whole hole": 2.18, "r²SCAN, half a hole": 2.24, "LAK, whole hole": 2.28}, {"member": "cell 3, site 142, O 110 (In3)", "r²SCAN, whole hole": 2.36, "r²SCAN, half a hole": 2.4, "LAK, whole hole": 2.52}, {"member": "cell 3, site 144, O 163 (In3)", "note": "Its form leaves a lasting rearrangement of the film.", "r²SCAN, whole hole": 1.86, "r²SCAN, half a hole": 1.85, "LAK, whole hole": 2.0}, {"member": "cell 4, site 122, O 169 (In3)", "note": "Its form leaves a lasting rearrangement of the film.", "r²SCAN, whole hole": 2.07, "r²SCAN, half a hole": 2.17, "LAK, whole hole": 2.25}, {"member": "cell 4, site 145, O 101 (In2)", "note": "Its form leaves a lasting rearrangement of the film.", "r²SCAN, whole hole": 1.83, "r²SCAN, half a hole": 2.09, "LAK, whole hole": 1.83}, {"member": "cell 4, site 170, O 170 (In3)", "note": "Its form lies over another that a wider search found at its site.", "r²SCAN, whole hole": 2.12, "r²SCAN, half a hole": 2.29, "LAK, whole hole": 2.23}, {"member": "cell 4, site 170, from a later search, O 128 (In3)", "note": "Its form leaves a lasting rearrangement of the film.", "r²SCAN, whole hole": 1.78, "r²SCAN, half a hole": 1.94, "LAK, whole hole": 1.88}, {"member": "cell 4, site 89, O 125 (In3)", "note": "Its form lies over another that a wider search found at its site.", "r²SCAN, whole hole": 1.86, "r²SCAN, half a hole": 2.03, "LAK, whole hole": 1.9}, {"member": "cell 5, site 174, O 129 (In2Ga)", "r²SCAN, whole hole": 2.09, "r²SCAN, half a hole": 2.43, "LAK, whole hole": 2.0}, {"member": "cell 5, site 76, O 177 (In2Ga)", "r²SCAN, whole hole": 1.97, "r²SCAN, half a hole": 2.21, "LAK, whole hole": 2.07}, {"member": "cell 5, site 78, O 77 (InGa2)", "r²SCAN, whole hole": 1.95, "r²SCAN, half a hole": 2.05, "LAK, whole hole": 2.02}, {"member": "cell 5, site 89, O 154 (In3)", "r²SCAN, whole hole": 1.31, "r²SCAN, half a hole": 1.34, "LAK, whole hole": 1.42}, {"member": "cell 6, site 129, O 112 (In3)", "r²SCAN, whole hole": 1.68, "r²SCAN, half a hole": 1.86, "LAK, whole hole": 1.81}, {"member": "cell 6, site 151, O 84 (InGa)", "r²SCAN, whole hole": 2.15, "r²SCAN, half a hole": 2.37, "LAK, whole hole": 2.23}, {"member": "cell 6, site 169, O 169 (In3)", "r²SCAN, whole hole": 1.82, "r²SCAN, half a hole": 1.9, "LAK, whole hole": 1.91}, {"member": "cell 6, site 172, O 164 (In2Ga)", "r²SCAN, whole hole": 1.75, "r²SCAN, half a hole": 1.9, "LAK, whole hole": 1.81}, {"member": "cell 7, site 149, O 85 (In2Ga)", "r²SCAN, whole hole": 2.22, "r²SCAN, half a hole": 2.19, "LAK, whole hole": 2.35}, {"member": "cell 7, site 156, O 154 (In3)", "note": "Its form leaves a lasting rearrangement of the film.", "r²SCAN, whole hole": 1.52, "r²SCAN, half a hole": 1.56, "LAK, whole hole": 1.64}, {"member": "cell 7, site 162, O 165 (InGa)", "note": "Its form leaves a lasting rearrangement of the film.", "r²SCAN, whole hole": 1.59, "r²SCAN, half a hole": 1.62, "LAK, whole hole": 1.81}, {"member": "cell 7, site 99, O 99 (In3)", "r²SCAN, whole hole": 2.4, "r²SCAN, half a hole": 2.48, "LAK, whole hole": 2.45}, {"member": "cell 8, site 112, O 110 (In3)", "r²SCAN, whole hole": 2.22, "r²SCAN, half a hole": 2.26, "LAK, whole hole": 2.34}, {"member": "cell 8, site 134, O 75 (In2)", "note": "Its form leaves a lasting rearrangement of the film.", "r²SCAN, whole hole": 2.1, "r²SCAN, half a hole": 2.31, "LAK, whole hole": 2.19}, {"member": "cell 8, site 176, O 176 (In3)", "r²SCAN, whole hole": 2.18, "r²SCAN, half a hole": 2.36, "LAK, whole hole": 2.29}, {"member": "cell 8, site 91, O 135 (In2Ga)", "r²SCAN, whole hole": 1.57, "r²SCAN, half a hole": 1.65, "LAK, whole hole": 1.7}], "agreement": {"margin": 0.1, "all methods": {"on_each_member's_sign": {"agree": 33, "disagree": 0}, "on_each_pair's_order": {"agree": 353, "disagree": 18, "too_close_to_tell": 157}}, "r²SCAN, half a hole against r²SCAN, whole hole": {"on_each_member's_sign": {"agree": 33, "disagree": 0}, "on_each_pair's_order": {"agree": 380, "disagree": 6, "too_close_to_tell": 142}, "mean_difference": 0.12, "mean_absolute_difference_as_percent_of_the_mean_size": 6.4, "mean_absolute_difference_in_changes_between_members_as_percent_of_their_mean_size": 34.8}, "LAK, whole hole against r²SCAN, whole hole": {"on_each_member's_sign": {"agree": 33, "disagree": 0}, "on_each_pair's_order": {"agree": 394, "disagree": 0, "too_close_to_tell": 134}, "mean_difference": 0.0988, "mean_absolute_difference_as_percent_of_the_mean_size": 5.4, "mean_absolute_difference_in_changes_between_members_as_percent_of_their_mean_size": 18.0}}}, {"quantity": "the change from the perfect film in the mean energy of a hydroxyl's O at charge +1, in eV", "methods_and_checks": ["Plane-wave PAW DFT in VASP 6.6.1, with the potentials In_d, Ga_d_GW, Zn, O and H, at 450 eV, in a periodic amorphous cell of about 72 metal atoms, made self-consistent at the one k-point (¼, ¼, ¼). Each run begins with a rough one in PBEsol, which in a charged cell gives a BRMIX warning, as it starts from neutral atoms. Every run is a single point at a structure that r²SCAN relaxed in our DFT code, in a cell that a learned potential had quenched. A defect's structure is a minimum from a search about one site. It needn't be the lowest there, nor its charge the stable one. The cell has one defect for about 100 O, and a uniform background cancels any charge. Its O are matched to the perfect film's by the least movement, which also names any vacant site, and a distance from the defect is from the nearest of that site and its H. The O K edge is the absorption of X-rays by one O's 1s electron, in the dipole approximation, as the mean of three polarisations. The cell is made self-consistent, without spin, with a whole 1s electron or half of one taken from that O and from the cell, in the meta-GGA r²SCAN or LAK. With that density held, the empty levels are found at four special k-points. A line's energy is its level, plus the cost in total energy of the whole hole in the same functional, plus one constant for each method, which puts crystalline ZnO's highest peak at 537.6 eV, the median of seven published spectra, which span 1.1 eV. Lines are Gaussians, 1 eV wide at half height, and there are no vibrations or excitations of a second electron. Everything is for 528 to 548 eV. The edge is where the cross-section first reaches 0.25 Mb, the mean energy is weighted by it, and a peak is a maximum that stands out by 3% of the highest. An initial-state shift is the depth of r²SCAN's 1s level with no hole, less the mean in the perfect cell. For that, the levels of the half of the atoms that lie furthest from the defect are aligned with the perfect cell's. The O is the hydroxyl's, or at a vacancy the one within 4 Å whose level the vacancy changes most, up or down. It's compared with the O at the same site of the perfect film. A film's spectrum would be the mean over all its O. The initial-state shifts aren't corrected for the charged defect's periodic images or background. In, Ga and Zn count as bonded to O within 2.65, 2.35 and 2.5 Å, and to H within 2.45, 2.2 and 2.25, and H to O within 1.3. At three sites in r²SCAN with a whole hole, a 3×3×3 mesh in place of the four k-points changed the cross-section by 1% on average, and moved the edge and peaks by at most 0.1 eV, though a faint peak can come or go. No larger cell was tried, and no second code has repeated a spectrum. Six measured peaks of crystalline β-Ga₂O₃, In₂O₃ and Mg(OH)₂ were compared with our nearest ones. On the scale that we had fixed beforehand, from the highest peaks of ZnO and MgO, r²SCAN's with a whole hole were 1.0 eV off on average, or 30% of the peaks' spacing, which misses our bar of 15%. That matched different peaks of MgO, so after seeing the spectra we set the scale here on ZnO alone. On it the miss is 0.5 eV (15%) with a whole hole in either functional, which is no fresh test. Half a hole does as well on the oxides, but gives no separate first peak in the hydroxide. The heights weren't checked, and we found no measured spectrum of a film like these or of a defect."], "members": [{"member": "cell 1, site 102, O 178 (In2Ga)", "r²SCAN, whole hole": 0.8, "r²SCAN, half a hole": 1.19, "LAK, whole hole": 0.82}, {"member": "cell 1, site 148, O 142 (Ga2)", "r²SCAN, whole hole": 1.12, "r²SCAN, half a hole": 1.63, "LAK, whole hole": 1.16}, {"member": "cell 1, site 87, O 85 (In3)", "r²SCAN, whole hole": 1.04, "r²SCAN, half a hole": 1.57, "LAK, whole hole": 1.04}, {"member": "cell 1, site 98, O 171 (In3)", "note": "Its form leaves a lasting rearrangement of the film. Its form lies over another that a wider search found at its site.", "r²SCAN, whole hole": 0.72, "r²SCAN, half a hole": 1.31, "LAK, whole hole": 0.7}, {"member": "cell 2, site 136, O 137 (In3)", "note": "Its form leaves a lasting rearrangement of the film.", "r²SCAN, whole hole": 0.69, "r²SCAN, half a hole": 1.17, "LAK, whole hole": 0.69}, {"member": "cell 2, site 144, O 133 (In3)", "note": "Its form leaves a lasting rearrangement of the film.", "r²SCAN, whole hole": 1.17, "r²SCAN, half a hole": 1.71, "LAK, whole hole": 1.2}, {"member": "cell 2, site 74, O 102 (In2Ga)", "note": "Its form leaves a lasting rearrangement of the film.", "r²SCAN, whole hole": 0.88, "r²SCAN, half a hole": 1.34, "LAK, whole hole": 0.83}, {"member": "cell 2, site 76, O 106 (In2Ga)", "note": "Its form relaxes to another structure in HSE06.", "r²SCAN, whole hole": 0.98, "r²SCAN, half a hole": 1.31, "LAK, whole hole": 1.01}, {"member": "cell 3, site 103, O 105 (In2Ga)", "r²SCAN, whole hole": 1.15, "r²SCAN, half a hole": 1.6, "LAK, whole hole": 1.18}, {"member": "cell 3, site 130, O 150 (InGa)", "r²SCAN, whole hole": 0.89, "r²SCAN, half a hole": 1.35, "LAK, whole hole": 0.9}, {"member": "cell 3, site 142, O 110 (In3)", "r²SCAN, whole hole": 0.88, "r²SCAN, half a hole": 1.36, "LAK, whole hole": 0.92}, {"member": "cell 3, site 144, O 163 (In3)", "note": "Its form leaves a lasting rearrangement of the film.", "r²SCAN, whole hole": 1.5, "r²SCAN, half a hole": 2.02, "LAK, whole hole": 1.51}, {"member": "cell 4, site 122, O 169 (In3)", "note": "Its form leaves a lasting rearrangement of the film.", "r²SCAN, whole hole": 1.16, "r²SCAN, half a hole": 1.59, "LAK, whole hole": 1.22}, {"member": "cell 4, site 145, O 101 (In2)", "note": "Its form leaves a lasting rearrangement of the film.", "r²SCAN, whole hole": 0.84, "r²SCAN, half a hole": 1.32, "LAK, whole hole": 0.8}, {"member": "cell 4, site 170, O 170 (In3)", "note": "Its form lies over another that a wider search found at its site.", "r²SCAN, whole hole": 1.17, "r²SCAN, half a hole": 1.62, "LAK, whole hole": 1.19}, {"member": "cell 4, site 170, from a later search, O 128 (In3)", "note": "Its form leaves a lasting rearrangement of the film.", "r²SCAN, whole hole": 1.1, "r²SCAN, half a hole": 1.57, "LAK, whole hole": 1.11}, {"member": "cell 4, site 89, O 125 (In3)", "note": "Its form lies over another that a wider search found at its site.", "r²SCAN, whole hole": 0.83, "r²SCAN, half a hole": 1.29, "LAK, whole hole": 0.83}, {"member": "cell 5, site 174, O 129 (In2Ga)", "r²SCAN, whole hole": 0.86, "r²SCAN, half a hole": 1.26, "LAK, whole hole": 0.84}, {"member": "cell 5, site 76, O 177 (In2Ga)", "r²SCAN, whole hole": 1.16, "r²SCAN, half a hole": 1.61, "LAK, whole hole": 1.19}, {"member": "cell 5, site 78, O 77 (InGa2)", "r²SCAN, whole hole": 0.82, "r²SCAN, half a hole": 1.17, "LAK, whole hole": 0.86}, {"member": "cell 5, site 89, O 154 (In3)", "r²SCAN, whole hole": 1.5, "r²SCAN, half a hole": 1.92, "LAK, whole hole": 1.55}, {"member": "cell 6, site 129, O 112 (In3)", "r²SCAN, whole hole": 0.88, "r²SCAN, half a hole": 1.4, "LAK, whole hole": 0.89}, {"member": "cell 6, site 151, O 84 (InGa)", "r²SCAN, whole hole": 0.96, "r²SCAN, half a hole": 1.44, "LAK, whole hole": 0.98}, {"member": "cell 6, site 169, O 169 (In3)", "r²SCAN, whole hole": 1.25, "r²SCAN, half a hole": 1.73, "LAK, whole hole": 1.25}, {"member": "cell 6, site 172, O 164 (In2Ga)", "r²SCAN, whole hole": 0.79, "r²SCAN, half a hole": 1.26, "LAK, whole hole": 0.79}, {"member": "cell 7, site 149, O 85 (In2Ga)", "r²SCAN, whole hole": 0.95, "r²SCAN, half a hole": 1.38, "LAK, whole hole": 0.99}, {"member": "cell 7, site 156, O 154 (In3)", "note": "Its form leaves a lasting rearrangement of the film.", "r²SCAN, whole hole": 1.07, "r²SCAN, half a hole": 1.51, "LAK, whole hole": 1.11}, {"member": "cell 7, site 162, O 165 (InGa)", "note": "Its form leaves a lasting rearrangement of the film.", "r²SCAN, whole hole": 0.67, "r²SCAN, half a hole": 1.02, "LAK, whole hole": 0.67}, {"member": "cell 7, site 99, O 99 (In3)", "r²SCAN, whole hole": 0.86, "r²SCAN, half a hole": 1.42, "LAK, whole hole": 0.83}, {"member": "cell 8, site 112, O 110 (In3)", "r²SCAN, whole hole": 0.76, "r²SCAN, half a hole": 1.29, "LAK, whole hole": 0.75}, {"member": "cell 8, site 134, O 75 (In2)", "note": "Its form leaves a lasting rearrangement of the film.", "r²SCAN, whole hole": 0.75, "r²SCAN, half a hole": 1.22, "LAK, whole hole": 0.76}, {"member": "cell 8, site 176, O 176 (In3)", "r²SCAN, whole hole": 1.07, "r²SCAN, half a hole": 1.58, "LAK, whole hole": 1.06}, {"member": "cell 8, site 91, O 135 (In2Ga)", "r²SCAN, whole hole": 0.71, "r²SCAN, half a hole": 1.23, "LAK, whole hole": 0.75}], "agreement": {"margin": 0.1, "all methods": {"on_each_member's_sign": {"agree": 33, "disagree": 0}, "on_each_pair's_order": {"agree": 325, "disagree": 4, "too_close_to_tell": 199}}, "r²SCAN, half a hole against r²SCAN, whole hole": {"on_each_member's_sign": {"agree": 33, "disagree": 0}, "on_each_pair's_order": {"agree": 332, "disagree": 1, "too_close_to_tell": 195}, "mean_difference": 0.467, "mean_absolute_difference_as_percent_of_the_mean_size": 48.2, "mean_absolute_difference_in_changes_between_members_as_percent_of_their_mean_size": 28.0}, "LAK, whole hole against r²SCAN, whole hole": {"on_each_member's_sign": {"agree": 33, "disagree": 0}, "on_each_pair's_order": {"agree": 356, "disagree": 0, "too_close_to_tell": 172}, "mean_difference": 0.0121, "mean_absolute_difference_as_percent_of_the_mean_size": 2.4, "mean_absolute_difference_in_changes_between_members_as_percent_of_their_mean_size": 12.5}}}]}